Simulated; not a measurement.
{"formula": "CsKCeF6", "space_group": "P-31c", "property": "phonon spectrum", "method": {"name": "harmonic phonons by finite displacements in r²SCAN", "program": "Our DFT code for the forces and phonopy 4.13 for the interpolation, with our own scripts for the force constants and sums", "known_error": "In our tests of r²SCAN, 11 of 136 crystals with a measured structure had an imaginary mode, and in 7 crystals whose lowest mode was at 20i to 73i cm⁻¹, VASP's lay within 9 cm⁻¹ of it."}, "notes": ["The LO–TO splitting is from Born charges and ε∞ found by perturbation theory in our DFT code with r²SCAN.", "The zone's boundary is listed only where a wave doubles the cell.", "A negative frequency is an imaginary one.", "The remaining notes are on the crystal's structure and ground state.", "The gap of a halide in r²SCAN is typically 25 to 35% too narrow, by our tests."], "caution": "Some of these results are doubtful; see the notes after them.", "structure": {"cell": {"a": 6.671, "c": 11.44}, "sites": [["Cs", "2b", 0, 0, 0], ["K", "2c", "1/3", "2/3", 0.25], ["Ce", "2d", "2/3", "1/3", 0.25], ["F", "12i", 0.053, 0.4011, 0.6475]], "relaxed_in": "r²SCAN", "starting_structure": "a calculated one from the Alexandria database"}, "values": {"has_imaginary_modes": null, "highest_frequency_cm-1": 503, "optical_frequencies_at_gamma_cm-1": [29, 34, 38, 38, 45, 45, 53, 58, 58, 63, 67, 67, 70, 70, 73, 105, 111, 123, 126, 126, 132, 132, 139, 157, 157, 158, 158, 163, 163, 165, 165, 168, 184, 207, 207, 208, 208, 213, 220, 367, 367, 373, 373, 397, 405, 405, 412, 412, 462, 500, 501], "frequencies_at_zone_boundary_cm-1": {"M": [-6, 21, 22, 25, 32, 42, 43, 45, 47, 48, 51, 60, 63, 65, 74, 79, 80, 81, 101, 109, 115, 124, 129, 130, 135, 138, 138, 141, 145, 147, 169, 170, 176, 177, 179, 180, 206, 209, 211, 213, 226, 226, 369, 376, 378, 383, 409, 410, 416, 416, 438, 466, 502, 503], "L": [21, 21, 26, 26, 28, 28, 44, 44, 48, 48, 57, 57, 63, 63, 78, 78, 80, 80, 105, 105, 118, 118, 129, 129, 139, 139, 141, 141, 145, 145, 169, 169, 176, 176, 180, 180, 207, 207, 213, 213, 226, 226, 372, 372, 385, 385, 403, 403, 414, 414, 455, 455, 502, 502], "A": [23, 23, 23, 23, 24, 24, 52, 52, 56, 56, 56, 56, 66, 66, 66, 66, 68, 68, 106, 106, 129, 129, 129, 129, 134, 134, 158, 158, 158, 158, 164, 164, 164, 164, 185, 185, 208, 208, 208, 208, 217, 217, 370, 370, 370, 370, 409, 409, 409, 409, 462, 462, 501, 501]}, "dispersion_cm-1": {"(ζ, 0, 0)": {"ζ = 0": [0, 0, 0, 29, 34, 38, 38, 45, 47, 53, 58, 59, 63, 67, 70, 70, 73, 74, 105, 111, 123, 126, 127, 132, 132, 139, 157, 157, 158, 158, 163, 165, 165, 168, 176, 184, 207, 208, 208, 213, 220, 223, 367, 367, 373, 373, 397, 405, 412, 412, 461, 480, 500, 501], "ζ = 1/4*": [6, 17, 24, 32, 35, 37, 40, 42, 50, 51, 55, 60, 63, 64, 68, 69, 75, 79, 103, 110, 118, 127, 131, 135, 136, 138, 144, 147, 149, 150, 166, 172, 173, 173, 179, 180, 206, 207, 210, 214, 224, 225, 370, 372, 375, 375, 399, 409, 414, 426, 443, 474, 501, 502], "ζ = 1/2": [-6, 21, 22, 25, 32, 42, 43, 45, 47, 48, 51, 60, 63, 65, 74, 79, 80, 81, 101, 109, 115, 124, 129, 130, 135, 138, 138, 141, 145, 147, 169, 170, 176, 177, 179, 180, 206, 209, 211, 213, 226, 226, 369, 376, 378, 383, 409, 410, 416, 416, 438, 466, 502, 503]}, "(ζ, ζ, 0)": {"ζ = 0": [0, 0, 0, 29, 34, 38, 38, 45, 47, 53, 58, 59, 63, 67, 70, 70, 73, 74, 105, 111, 123, 126, 127, 132, 132, 139, 157, 157, 158, 158, 163, 165, 165, 168, 176, 184, 207, 208, 208, 213, 220, 223, 367, 367, 373, 373, 397, 405, 412, 412, 461, 480, 500, 501], "ζ = 1/3*": [26, 26, 28, 28, 34, 37, 39, 39, 48, 48, 49, 52, 64, 68, 74, 74, 83, 83, 103, 103, 120, 120, 129, 131, 138, 138, 144, 144, 144, 145, 165, 165, 169, 169, 187, 188, 207, 207, 211, 212, 226, 226, 367, 375, 375, 387, 406, 406, 418, 439, 439, 449, 503, 503], "ζ = 1/2": [-6, 21, 22, 25, 32, 42, 43, 45, 47, 48, 51, 60, 63, 65, 74, 79, 80, 81, 101, 109, 115, 124, 129, 130, 135, 138, 138, 141, 145, 147, 169, 170, 176, 177, 179, 180, 206, 209, 211, 213, 226, 226, 369, 376, 378, 383, 409, 410, 416, 416, 438, 466, 502, 503]}, "(0, 0, ζ)": {"ζ = 0": [0, 0, 0, 34, 38, 38, 45, 45, 48, 53, 58, 58, 63, 67, 67, 70, 70, 74, 106, 111, 123, 126, 126, 132, 132, 139, 157, 157, 158, 158, 163, 163, 165, 165, 184, 186, 207, 207, 208, 208, 213, 220, 367, 367, 373, 373, 405, 405, 412, 412, 461, 462, 500, 501], "ζ = 1/4*": [12, 12, 13, 31, 32, 32, 49, 50, 50, 54, 58, 58, 64, 67, 67, 68, 68, 72, 105, 108, 127, 127, 127, 131, 131, 138, 157, 157, 158, 158, 163, 163, 165, 165, 184, 186, 208, 208, 208, 208, 214, 219, 368, 368, 372, 372, 406, 406, 411, 411, 462, 462, 501, 501], "ζ = 1/2": [23, 23, 23, 23, 24, 24, 52, 52, 56, 56, 56, 56, 66, 66, 66, 66, 68, 68, 106, 106, 129, 129, 129, 129, 134, 134, 158, 158, 158, 158, 164, 164, 164, 164, 185, 185, 208, 208, 208, 208, 217, 217, 370, 370, 370, 370, 409, 409, 409, 409, 462, 462, 501, 501]}}, "density_of_states": {"bin_width_cm-1": 40, "percent_of_modes": [11, 20, 7, 17, 11, 11, 0, 0, 0, 8, 8, 3, 4], "percent_imaginary": "<0.1"}, "mean_frequency_cm-1": null, "zero_point_energy_meV_per_atom": null, "vibrational_entropy_J_per_K_mol_atoms": null, "isochoric_heat_capacity_J_per_K_mol_atoms": null}, "ground_state": {"method": "r²SCAN", "program": "our DFT code", "energy_above_hull_meV_per_atom": 56, "magnetic_order": "none"}, "notes_on_the_results": {"notes": ["The force constants are from frozen waves at 4 distinct wavevectors, on a superlattice that is at least 13 Å across. One more wave was calculated, where the interpolation was imaginary.", "It isn't settled whether any mode is imaginary. The lowest calculated mode is 6i cm⁻¹ at M. That mode's stiffness is within the calculation's noise of zero. It has 46% of its kinetic energy on Cs, 22% on F, 21% on K and 10% on Ce. K moves furthest.", "The optical frequencies at Γ are without the shift of the longitudinal modes, which takes none above the highest.", "The sums over the modes don't count as values, since they need every mode to be real, which is in doubt. With every imaginary mode taken as a real one of the same size, the sums over the zone give a mean frequency of 182 cm⁻¹, a zero-point energy of 33.9 meV per atom, and at 298 K an entropy of 38.1 and a heat capacity of 22.7 J/(K·mol of atoms). The lowest gap in the spectrum runs from 84 to 101 cm⁻¹.", "The dispersion's lines are in the reciprocal axes of the conventional cell, and run from Γ up to the wave that doubles the primitive cell. A point with * is interpolated, which is least sure for the lowest branches, and can make a real mode imaginary. At ζ = 0 the longitudinal modes have their shift for that direction. Here the interpolation may well make the lowest modes too soft."]}, "run_times": {"this_property": ["Our DFT code, r²SCAN single point, 14 runs (18 atoms): from 23 s to 48 s (both of those: 24 k-points) on 4 vCPUs (Intel Xeon), summing to 8.9 min.", "Our DFT code, r²SCAN single point, 50 runs: from 14 s (36 atoms, 12 k-points) to 1.9 min (90 atoms, 10 k-points) on 16 vCPUs, summing to 33 min.", "Our DFT code, r²SCAN DFPT permittivity and Born charges with their ground state (18 atoms, 32 k-points): 91 s on 16 vCPUs (Intel Xeon).", "phonopy, phonon spectrum and thermal properties from given force constants (18 atoms): 3 s on 4 vCPUs (AMD EPYC).", "phonopy, phonon density of states from given force constants (18 atoms): 3 s on 4 vCPUs (AMD EPYC).", "phonopy, phonon dispersion from given force constants (18 atoms): 2 s on 4 vCPUs (AMD EPYC).", "Together these used 9.8 vCPU-hours."]}}